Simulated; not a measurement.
{"formula": "Sc2CrFe3", "space_group": "P6_3/mmc", "property": "optical response and colour of a metal", "method": {"name": "r²SCAN", "program": "dft", "known_error": "In our tests on 21 metals, its reflectance near 633 nm missed the measured one by 4 percentage points in the median, but by 19 to 28 in copper, TiN and AuAl₂, and in an earlier test by 38 in VN."}, "notes": ["The spectrum is that of independent particles, without local fields or spin–orbit coupling. The free electrons' damping isn't calculated, but taken as 0.1 eV. The transitions between bands are smeared by 0.1 eV, and their lifetimes, which would smooth peaks and dips, are left out.", "A reflectance is a flat surface's at normal incidence, and the colour is that of its mirror reflection in daylight. They and ε are means over polarisations. The film is free-standing and has that mean ε, and the sunlight is AM1.5G. The sphere is far smaller than the wavelength, and a value for a range is a mean over photon energy.", "These are the figures of the magnetic order that is given, and can change much with that order. The plasma energy and colour can be far off if the moments are false.", "The lowest plasmon is taken as the first energy at which ε₁ rises through zero with an ε₂ under 2, or under 5 if that zero is sharp. The strongest peak of energy loss can lie far higher. Over 8 eV ε₁ often grazes zero, so the plasmon can be many eV wide, and another zero could have counted. Its energy hasn't been tested against measurement.", "The remaining notes are on the crystal's structure and ground state.", "r²SCAN puts the magnetic metals Cr, Fe and Co too low in energy beside many of their compounds, so one that has been made can seem unstable, most of all where that element is among its competing phases.", "r²SCAN can give a metal moments that are too large, or that the real one lacks, and can choose the wrong order."], "values": {"unscreened_plasma_energy_of_free_electrons_eV": 3.09, "polarisation_of_plasmon_and_onset": "none, as they are those of the mean ε", "lowest_plasmon_eV": 14.8, "interband_onset_eV": null, "reflectance_percent": {"450 nm": 52, "550 nm": 55, "633 nm": 55, "650 nm": 55}, "permittivity_at_633_nm": {"ε1": 0.07, "ε2": 22}, "interband_ε2": {"0.5 eV": 52, "0.75 eV": 47, "1 eV": 46, "1.25 eV": 32, "1.5 eV": 25, "2 eV": 22, "3 eV": 16, "5 eV": 8.6}, "colour_CIELAB": {"L*": 79, "a*": 1, "b*": 3, "C*": 3}, "sunlight_absorbed_by_an_opaque_piece_percent": 41, "daylight_through_a_10_nm_film_percent": 23, "width_of_hyperbolic_range_eV": 0.0, "absorption_of_a_small_sphere_in_water_um2_per_um3": {"400 to 700 nm": 14, "700 to 1350 nm": 5.0}, "mean_interband_ε2_from_800_to_2500_nm": 39}, "structure": {"cell": {"a": 5.04, "c": 8.215}, "sites": [["Sc", "4f", "1/3", "2/3", 0.0647], ["Cr", "2a", 0, 0, 0], ["Fe", "6h", 0.8274, 0.6548, 0.25]], "relaxed_in": "r²SCAN", "starting_structure": "a calculated one from the Alexandria database"}, "ground_state": {"method": "r²SCAN", "program": "dft", "energy_above_hull_meV_per_atom": 85, "magnetic_order": "ferrimagnetic"}, "notes_on_the_results": {"notes": ["The mean ε₁ first rises through zero at 0.66 eV, but with an ε₂ of 47 that is too damped to count as a plasmon. The lowest zero that is sharp, or has little loss, is the plasmon at 14.80 eV.", "The mean ε₂ of the transitions between bands is already over 1 at 0.3 eV, the lowest energy that is looked at, so no onset is given. A clear window, in which it stays under 1 just above the plasmon, is looked for only where the plasmon lies under 5 eV.", "At 633 nm, depending on the polarisation, it reflects 56% across c and 53% along c, a contrast of 3 points.", "The absorption of a small sphere of it in water has no strong, clear peak between 0.5 and 5 eV, but rises to 62 μm² per μm³ by 5 eV. The sphere's plasmon needs ε₁ near −3.5 and a small ε₂.", "From 2.09 eV to 3.24 eV, ε₁ is negative for one polarisation and positive for another, and that is the widest of several such stretches. But to count as hyperbolic it has to be larger in size than ε₂ in both, and no such range is 0.05 eV wide. Within that stretch it comes nearest at 2.39 eV, where ε is −2.4 + 18i across c and 2.2 + 15i along c."]}, "run_times": {"this_property": ["r²SCAN single point with independent-particle optics (12 atoms, 600 k-points, 204 bands, k·p interpolation between the k-points, spin-polarised): 1.9 min on 16 vCPUs (AMD EPYC)."]}}